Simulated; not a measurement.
{"material": "amorphous HfZnO₃ on 4H-SiC", "family": "amorphous insulators on GaN and silicon carbide", "design": {"channel": "4H-SiC", "host": "Hf", "guest": "Zn", "share": 0.5, "nitrogen": 0}, "what": "one cell of amorphous HfZnO₃", "formula": "Hf23Zn23O69", "method": "Quenched from the melt with the learned potential PET-MAD, which also gave the vibrations, and relaxed with its cell in r²SCAN (our DFT code). The gap with vibrations is from one snapshot, so its difference from the gap at rest is noisy. A gap is at Γ. It passes over one filled level for every 20 anions, and up to as many empty ones that are spread over fewer than ten atoms. The optical permittivity is from r²SCAN in VASP.", "check_against_measurements": {"summary": "Barriers for holes were compared with 18 photoemission values from three groups, mostly of simple oxides on GaN. A change of insulator within one group's values was 0.63 eV off, against 1.03 eV for predicting no change, but among the metal oxides alone it was hardly better than predicting no change. Barriers for electrons failed the same check (1.6 eV off, no better than no change), and oxynitrides, the interface's own dipole and the other properties are unchecked.", "properties": {"barrier for holes": {"bar": "missed, with an error in a change of 0.63 eV, where 0.5 was allowed and predicting no change gives 1.03", "least_change_taken_as_resolved": "0.65 eV"}}, "failed": {"barrier for electrons": "an error in a change of 1.63 eV, against a bar of 0.50 and 1.60 for predicting no change"}}, "known_limit": "Against 12 measured cases on GaN and SiC, ten of this method's conduction edges were within about 0.8 eV, as often high as low. MgO's was about 3 eV too low, and that of an oxide of Al and Ti 1.5 eV too high. So a change in the barrier for electrons between insulators was no better than predicting none.", "caveats": ["By our own rule, a cell is partly crystallised if its cations' strongest Bragg peak is over half a perfect crystal's. Glassy ones have 0.15 to 0.4 of it, and some lie between.", "The hybrid's gaps of these glasses can miss those of real films by about 2 eV either way. Silica's is 9.9 eV against a measured 8.9 (Afanas'ev and Stesmans, 2000), and MgO's barriers on GaN are 2.3 eV for holes and 0.1 for electrons, against a measured 1.2 and 2.8 (Supardan and colleagues, 2019)."], "quench_ps": 14.4, "partly_crystallised": false, "density_g_cm3": 7.798, "optical_permittivity_zz": 4.076, "gap_ev": {"r2scan": 3.339, "hse06": 4.501, "dielectric_dependent_pbe0": 5.195, "dielectric_dependent_pbe0_with_vibrations": 5.016}, "cations": {"Hf": {"anions_around": 6.261, "median_bond_angstrom": 2.108}, "Zn": {"anions_around": 4.174, "median_bond_angstrom": 1.994}}, "largest_force_left_ev_angstrom": 0.035, "structure_from_learned_potential": {"lattice_angstrom": [[11.271, 0.0, 0.0], [0.0, 11.271, 0.0], [0.0, 0.0, 11.271]], "sites_fractional": [["O", 0.4238, 0.9986, 0.9549], ["Zn", 0.4698, 0.3014, 0.7343], ["Zn", 0.2224, 0.8387, 0.28], ["O", 0.0671, 0.39, 0.8965], ["O", 0.7781, 0.4572, 0.4785], ["O", 0.1768, 0.2456, 0.6742], ["O", 0.8712, 0.0648, 0.2359], ["Hf", 0.3728, 0.4453, 0.2312], ["O", 0.0183, 0.6314, 0.4564], ["O", 0.0522, 0.3694, 0.4066], ["O", 0.3201, 0.5609, 0.0908], ["O", 0.1671, 0.6786, 0.2624], ["O", 0.176, 0.9413, 0.8675], ["O", 0.0598, 0.9436, 0.3298], ["O", 0.8489, 0.9273, 0.7367], ["Zn", 0.9149, 0.7799, 0.9912], ["Zn", 0.3943, 0.4775, 0.9639], ["O", 0.6809, 0.7219, 0.5249], ["O", 0.0867, 0.6644, 0.7636], ["Zn", 0.9178, 0.2995, 0.8464], ["Hf", 0.6185, 0.068, 0.5664], ["Hf", 0.0257, 0.9948, 0.1568], ["Zn", 0.2174, 0.7688, 0.8048], ["Zn", 0.798, 0.9663, 0.358], ["Hf", 0.8339, 0.2079, 0.1317], ["O", 0.817, 0.7278, 0.8478], ["Hf", 0.9012, 0.5243, 0.0935], ["Hf", 0.8304, 0.634, 0.4531], ["Hf", 0.1121, 0.2968, 0.046], ["O", 0.1175, 0.8398, 0.1057], ["O", 0.2461, 0.3109, 0.1631], ["O", 0.9697, 0.1317, 0.8045], ["O", 0.5598, 0.7444, 0.0164], ["O", 0.5981, 0.915, 0.6767], ["O", 0.5168, 0.3756, 0.3274], ["Hf", 0.1648, 0.6612, 0.0802], ["O", 0.3754, 0.3098, 0.5729], ["O", 0.0108, 0.6398, 0.9859], ["O", 0.2892, 0.9422, 0.3933], ["Zn", 0.5877, 0.9161, 0.0491], ["O", 0.1719, 0.4789, 0.6172], ["Hf", 0.9287, 0.5862, 0.7902], ["O", 0.2255, 0.1798, 0.4205], ["O", 0.6136, 0.6804, 0.7698], ["Hf", 0.5975, 0.2115, 0.3049], ["O", 0.0066, 0.1522, 0.0671], ["O", 0.9398, 0.3484, 0.1155], ["O", 0.8825, 0.2308, 0.5473], ["Zn", 0.7351, 0.7609, 0.2264], ["Hf", 0.8942, 0.0768, 0.6395], ["Hf", 0.6235, 0.3564, 0.0122], ["Hf", 0.7346, 0.7946, 0.6856], ["O", 0.285, 0.0033, 0.6651], ["O", 0.7963, 0.6873, 0.0876], ["O", 0.466, 0.3745, 0.0913], ["Zn", 0.0335, 0.7991, 0.4138], ["O", 0.9044, 0.5444, 0.2786], ["Hf", 0.2699, 0.9248, 0.0221], ["Zn", 0.664, 0.154, 0.8558], ["O", 0.6882, 0.6195, 0.3249], ["O", 0.783, 0.9882, 0.5289], ["Zn", 0.2741, 0.1633, 0.2549], ["Zn", 0.133, 0.6401, 0.5977], ["O", 0.4711, 0.555, 0.5438], ["O", 0.909, 0.9368, 0.0322], ["Zn", 0.8995, 0.312, 0.4032], ["Hf", 0.0843, 0.5239, 0.3221], ["O", 0.459, 0.0159, 0.5002], ["O", 0.6262, 0.244, 0.4951], ["O", 0.8769, 0.4186, 0.7227], ["O", 0.3631, 0.7276, 0.6963], ["O", 0.6687, 0.9958, 0.9217], ["Zn", 0.8455, 0.9945, 0.8901], ["O", 0.5932, 0.416, 0.6791], ["Hf", 0.7524, 0.3432, 0.6177], ["O", 0.1773, 0.7927, 0.5333], ["Zn", 0.1438, 0.034, 0.4533], ["O", 0.4434, 0.1236, 0.2609], ["O", 0.7768, 0.2843, 0.293], ["Zn", 0.7199, 0.4548, 0.2896], ["O", 0.7206, 0.4605, 0.1184], ["O", 0.8627, 0.658, 0.6362], ["O", 0.0614, 0.0368, 0.6036], ["Zn", 0.1879, 0.3992, 0.7701], ["O", 0.2788, 0.7487, 0.9668], ["Zn", 0.5095, 0.3839, 0.5035], ["O", 0.5652, 0.5048, 0.9128], ["O", 0.2571, 0.454, 0.3701], ["Hf", 0.5412, 0.6553, 0.4195], ["O", 0.3695, 0.8632, 0.1761], ["Zn", 0.5131, 0.9835, 0.8066], ["O", 0.2035, 0.0488, 0.1406], ["O", 0.4985, 0.1307, 0.7005], ["O", 0.3578, 0.4581, 0.8005], ["O", 0.2183, 0.1963, 0.9185], ["O", 0.522, 0.2502, 0.8978], ["Hf", 0.4707, 0.9545, 0.3211], ["Hf", 0.4755, 0.578, 0.7201], ["Zn", 0.3814, 0.1704, 0.9481], ["Hf", 0.3351, 0.8645, 0.5624], ["O", 0.4579, 0.8032, 0.4343], ["Hf", 0.681, 0.64, 0.9421], ["O", 0.855, 0.7972, 0.3583], ["O", 0.8229, 0.5137, 0.926], ["Zn", 0.4419, 0.7076, 0.1321], ["O", 0.6479, 0.2089, 0.1306], ["O", 0.0918, 0.4985, 0.1392], ["O", 0.6335, 0.0472, 0.3698], ["Zn", 0.3587, 0.1374, 0.5758], ["Hf", 0.1489, 0.0905, 0.7631], ["O", 0.4517, 0.6053, 0.2713], ["O", 0.7807, 0.2532, 0.9518], ["Hf", 0.2019, 0.3392, 0.512], ["O", 0.607, 0.876, 0.2179], ["O", 0.7326, 0.1693, 0.6998]]}, "structure_after_r2scan": {"lattice_angstrom": [[11.276, 0.061, -0.069], [0.061, 11.273, 0.026], [-0.069, 0.026, 11.246]], "sites_fractional": [["O", 0.4239, 0.0003, 0.9578], ["Zn", 0.4662, 0.3017, 0.732], ["Zn", 0.222, 0.836, 0.2809], ["O", 0.0651, 0.3923, 0.8958], ["O", 0.7782, 0.4555, 0.4779], ["O", 0.1837, 0.2433, 0.6749], ["O", 0.8702, 0.064, 0.2349], ["Hf", 0.3737, 0.447, 0.2309], ["O", 0.0208, 0.6309, 0.4566], ["O", 0.0536, 0.3682, 0.4036], ["O", 0.3179, 0.5584, 0.0893], ["O", 0.1693, 0.6764, 0.2611], ["O", 0.1786, 0.9413, 0.8675], ["O", 0.0594, 0.9417, 0.3303], ["O", 0.8504, 0.9265, 0.7381], ["Zn", 0.9118, 0.7828, 0.9888], ["Zn", 0.3913, 0.4752, 0.9623], ["O", 0.6837, 0.7203, 0.5235], ["O", 0.0899, 0.662, 0.7671], ["Zn", 0.9166, 0.2993, 0.8482], ["Hf", 0.6185, 0.0666, 0.5669], ["Hf", 0.0259, 0.9951, 0.1573], ["Zn", 0.22, 0.7681, 0.8054], ["Zn", 0.7985, 0.9653, 0.3574], ["Hf", 0.8337, 0.2093, 0.1323], ["O", 0.8169, 0.7269, 0.8469], ["Hf", 0.8987, 0.5263, 0.0951], ["Hf", 0.8327, 0.6318, 0.4523], ["Hf", 0.1105, 0.3009, 0.0483], ["O", 0.1182, 0.8401, 0.1063], ["O", 0.2466, 0.3121, 0.1643], ["O", 0.9714, 0.1321, 0.8037], ["O", 0.5585, 0.7462, 0.0129], ["O", 0.5978, 0.9131, 0.6772], ["O", 0.5229, 0.3791, 0.3256], ["Hf", 0.1635, 0.6617, 0.0789], ["O", 0.3779, 0.3103, 0.5689], ["O", 0.0077, 0.6403, 0.9859], ["O", 0.2892, 0.9402, 0.3936], ["Zn", 0.5878, 0.9179, 0.0477], ["O", 0.165, 0.4761, 0.6163], ["Hf", 0.9316, 0.5846, 0.793], ["O", 0.2253, 0.1779, 0.4236], ["O", 0.6157, 0.6793, 0.7664], ["Hf", 0.5983, 0.2095, 0.3042], ["O", 0.0081, 0.1555, 0.0729], ["O", 0.937, 0.3508, 0.1131], ["O", 0.8827, 0.2291, 0.5456], ["Zn", 0.7337, 0.7606, 0.2265], ["Hf", 0.895, 0.075, 0.6391], ["Hf", 0.6218, 0.3572, 0.0108], ["Hf", 0.7367, 0.7942, 0.6843], ["O", 0.2886, 0.0018, 0.6667], ["O", 0.7952, 0.6905, 0.0863], ["O", 0.4662, 0.3744, 0.0916], ["Zn", 0.033, 0.8005, 0.419], ["O", 0.9053, 0.5458, 0.2787], ["Hf", 0.2712, 0.9259, 0.0239], ["Zn", 0.6588, 0.1554, 0.8528], ["O", 0.688, 0.6192, 0.3239], ["O", 0.7827, 0.9852, 0.5301], ["Zn", 0.2722, 0.1635, 0.2564], ["Zn", 0.1333, 0.6404, 0.6003], ["O", 0.474, 0.5552, 0.5446], ["O", 0.9114, 0.9398, 0.0303], ["Zn", 0.8981, 0.3184, 0.4039], ["Hf", 0.0854, 0.5242, 0.3216], ["O", 0.459, 0.0168, 0.4999], ["O", 0.6263, 0.2417, 0.4935], ["O", 0.8766, 0.4178, 0.7228], ["O", 0.3652, 0.7264, 0.6972], ["O", 0.6674, 0.997, 0.9203], ["Zn", 0.843, 0.9992, 0.8893], ["O", 0.5948, 0.4124, 0.6796], ["Hf", 0.7538, 0.3412, 0.6178], ["O", 0.1784, 0.7933, 0.5357], ["Zn", 0.1436, 0.0325, 0.4534], ["O", 0.4426, 0.1254, 0.2619], ["O", 0.776, 0.2857, 0.2914], ["Zn", 0.7052, 0.4529, 0.2881], ["O", 0.7159, 0.4651, 0.116], ["O", 0.867, 0.6568, 0.6364], ["O", 0.0625, 0.0352, 0.6049], ["Zn", 0.1862, 0.3967, 0.77], ["O", 0.2799, 0.7492, 0.9701], ["Zn", 0.5126, 0.3846, 0.5037], ["O", 0.5615, 0.5076, 0.9094], ["O", 0.2594, 0.4533, 0.3703], ["Hf", 0.5428, 0.6555, 0.4207], ["O", 0.3695, 0.8624, 0.1781], ["Zn", 0.5104, 0.983, 0.8064], ["O", 0.2041, 0.0475, 0.1423], ["O", 0.5008, 0.1303, 0.7008], ["O", 0.3565, 0.4566, 0.7974], ["O", 0.2169, 0.1972, 0.9215], ["O", 0.5183, 0.2532, 0.897], ["Hf", 0.4701, 0.9541, 0.3206], ["Hf", 0.478, 0.5755, 0.7223], ["Zn", 0.3811, 0.1733, 0.9528], ["Hf", 0.3376, 0.8641, 0.5634], ["O", 0.4621, 0.8047, 0.437], ["Hf", 0.6801, 0.6411, 0.9401], ["O", 0.8552, 0.7959, 0.3598], ["O", 0.8213, 0.5134, 0.9255], ["Zn", 0.4435, 0.7084, 0.1297], ["O", 0.6472, 0.2098, 0.1296], ["O", 0.0909, 0.4978, 0.1387], ["O", 0.6335, 0.045, 0.3697], ["Zn", 0.3572, 0.137, 0.5745], ["Hf", 0.1499, 0.0903, 0.7636], ["O", 0.4509, 0.607, 0.2711], ["O", 0.7781, 0.2529, 0.951], ["Hf", 0.2033, 0.3394, 0.5111], ["O", 0.6052, 0.8766, 0.2171], ["O", 0.7344, 0.1675, 0.6995]]}, "run_times": ["r²SCAN and HSE06 on the channel's crystal in our DFT code (8 atoms): 8 s on 16 vCPUs (Intel Xeon).", "melt, quench and vibrations of the glass with PET-MAD, 6 runs (115 atoms): 2,592 to 3,859 s each on 4 vCPUs (AMD EPYC).", "r²SCAN relaxation of the glass in our DFT code, 6 runs (115 atoms): 152 to 586 s each on 16 vCPUs (AMD EPYC, Intel Xeon).", "levels of the glass in our DFT code, once with HSE06 and twice with dielectric-dependent PBE0, 6 runs (115 atoms): 566 to 1,072 s each on 16 vCPUs (AMD EPYC, Intel Xeon).", "melt and quench of the insulator on the channel with PET-MAD, 10 runs (285 atoms): 854 to 1,776 s each on 16 vCPUs (AMD EPYC, Intel Xeon).", "r²SCAN relaxation of the stack in our DFT code, 10 runs (381 atoms): 291 to 664 s each on 16 vCPUs (Intel Xeon)."]}